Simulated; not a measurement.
{"formula": "Ca3Ga2N4", "space_group": "C2/c", "property": "Raman spectrum", "method": {"name": "harmonic modes at Γ, from force constants, Born charges and Raman tensors by perturbation theory in r²SCAN, with Placzek's formula for a powder's areas at 532 nm and 300 K, off resonance", "program": "The DFT code, with our own scripts for the modes, their symmetries and their areas", "known_error": "In our tests on 40 insulators, half of 110 measured Raman lines were met within 1.4%, and nine in ten within 7%; the line of largest area was the one that is measured strongest in 8 of 10 crystals (whose spectra we took from memory), and no efficiency was set against a measured one."}, "notes": ["Strongest means of largest area. Widths aren't calculated, and a narrow line may stand taller.", "Only a few kinds of bond are examined in naming a mode's motion, so it may also stretch others.", "The remaining notes are on the crystal's structure and ground state.", "The gap in r²SCAN is typically 20 to 30% too narrow, by our tests."], "caution": "Some of these results are doubtful; see the notes after them.", "structure": {"cell": {"a": 10.628, "b": 8.321, "c": 5.553, "beta": 91.19}, "sites": [["Ca", "4e", 0, 0.1016, 0.25], ["Ca", "8f", 0.1163, 0.3647, 0.5449], ["Ga", "8f", 0.203, 0.1192, 0.9054], ["N", "8f", 0.1178, 0.325, 0.0185], ["N", "8f", 0.158, 0.0812, 0.568]], "relaxed_in": "r²SCAN", "starting_structure": "a measured one from the Crystallography Open Database"}, "values": {"lines_allowed_by_symmetry": 27, "strongest_line_cm-1": 576, "strongest_line_percent_of_area": 20, "strongest_line_efficiency_1e-9_per_cm_per_sr": 110, "total_efficiency_1e-9_per_cm_per_sr": 560, "lines": [{"frequency_cm-1": 117, "symmetry": "Ag", "area_percent_of_strongest": 20, "kinetic_energy_and_motion": "Ca 96%"}, {"frequency_cm-1": 127, "symmetry": "Bg", "area_percent_of_strongest": "<1", "kinetic_energy_and_motion": "Ca 71%, Ga 25%"}, {"frequency_cm-1": 131, "symmetry": "Ag", "area_percent_of_strongest": 16, "kinetic_energy_and_motion": "Ga 55%, Ca 38%"}, {"frequency_cm-1": 162, "symmetry": "Ag", "area_percent_of_strongest": 49, "kinetic_energy_and_motion": "Ga 85%"}, {"frequency_cm-1": 171, "symmetry": "Bg", "area_percent_of_strongest": 11, "kinetic_energy_and_motion": "Ca 68%, Ga 30%"}, {"frequency_cm-1": 184, "symmetry": "Bg", "area_percent_of_strongest": 4, "kinetic_energy_and_motion": "Ca 49%, Ga 40%"}, {"frequency_cm-1": 216, "symmetry": "Bg", "area_percent_of_strongest": 1, "kinetic_energy_and_motion": "Ca 54%, Ga 44%"}, {"frequency_cm-1": 231, "symmetry": "Bg", "area_percent_of_strongest": 1, "kinetic_energy_and_motion": "Ca 59%, Ga 30%"}, {"frequency_cm-1": 233, "symmetry": "Ag", "area_percent_of_strongest": 3, "kinetic_energy_and_motion": "Ca 67%, Ga 31%"}, {"frequency_cm-1": 248, "symmetry": "Ag", "area_percent_of_strongest": 23, "kinetic_energy_and_motion": "Ca 62%, Ga 26%"}, {"frequency_cm-1": 258, "symmetry": "Bg", "area_percent_of_strongest": 8, "kinetic_energy_and_motion": "N 60%, Ca 34%"}, {"frequency_cm-1": 264, "symmetry": "Bg", "area_percent_of_strongest": 6, "kinetic_energy_and_motion": "Ca 45%, Ga 29%, N 25%"}, {"frequency_cm-1": 274, "symmetry": "Ag", "area_percent_of_strongest": 10, "kinetic_energy_and_motion": "Ca 71%, Ga 15%"}, {"frequency_cm-1": 299, "symmetry": "Bg", "area_percent_of_strongest": 8, "kinetic_energy_and_motion": "Ga 51%, Ca 42%"}, {"frequency_cm-1": 304, "symmetry": "Ag", "area_percent_of_strongest": 28, "kinetic_energy_and_motion": "Ca 38%, N 36%, Ga 27%"}, {"frequency_cm-1": 308, "symmetry": "Ag", "area_percent_of_strongest": 19, "kinetic_energy_and_motion": "N 54%, Ga 24%, Ca 22%"}, {"frequency_cm-1": 330, "symmetry": "Bg", "area_percent_of_strongest": 4, "kinetic_energy_and_motion": "Ca 63%, Ga 24%"}, {"frequency_cm-1": 366, "symmetry": "Ag", "area_percent_of_strongest": "<1", "kinetic_energy_and_motion": "N 85%"}, {"frequency_cm-1": 375, "symmetry": "Bg", "area_percent_of_strongest": 1, "kinetic_energy_and_motion": "N 86%"}, {"frequency_cm-1": 425, "symmetry": "Bg", "area_percent_of_strongest": 67, "kinetic_energy_and_motion": "N 96%; stretches Ga–N"}, {"frequency_cm-1": 453, "symmetry": "Ag", "area_percent_of_strongest": 56, "kinetic_energy_and_motion": "N 91%; stretches Ga–N"}, {"frequency_cm-1": 496, "symmetry": "Bg", "area_percent_of_strongest": 5, "kinetic_energy_and_motion": "N 90%; stretches Ga–N"}, {"frequency_cm-1": 511, "symmetry": "Ag", "area_percent_of_strongest": 20, "kinetic_energy_and_motion": "N 92%; stretches Ga–N"}, {"frequency_cm-1": 566, "symmetry": "Bg", "area_percent_of_strongest": 2, "kinetic_energy_and_motion": "N 97%; stretches Ga–N"}, {"frequency_cm-1": 576, "symmetry": "Ag", "area_percent_of_strongest": 100, "kinetic_energy_and_motion": "N 98%; stretches Ga–N"}, {"frequency_cm-1": 618, "symmetry": "Ag", "area_percent_of_strongest": 25, "kinetic_energy_and_motion": "N 94%; stretches Ga–N"}, {"frequency_cm-1": 682, "symmetry": "Bg", "area_percent_of_strongest": 8, "kinetic_energy_and_motion": "N 97%; stretches Ga–N"}], "optical_modes_by_where_symmetry_allows_them": {"Raman": "13Ag + 14Bg", "infrared": "12Au + 12Bu"}, "mean_electronic_permittivity": 5.68}, "ground_state": {"method": "r²SCAN", "program": "dft", "energy_above_hull_meV_per_atom": 0, "magnetic_order": "none"}, "notes_on_the_results": {"notes": ["The line at 425 cm⁻¹ is 67% as strong as the strongest, so the calculation's error could make them change places.", "In the vibration at 576 cm⁻¹, with the largest move of an atom taken as 0.1 Å, the first-order changes of length include −0.01 to +0.09 Å for Ga–N (1.95 to 2.04 Å long, and changing most at 2.00) and −0.10 to +0.01 Å for Ca–N (2.40 to 2.65 Å long, and changing most at 2.53).", "For the three strongest lines, the sites with at least 15% of the kinetic energy are: N1 (84%) in the Ag line at 576 cm⁻¹; N1 (82%) in the Bg line at 425 cm⁻¹; N2 (60%) and N1 (31%) in the Ag line at 453 cm⁻¹. An element's sites are numbered in the structure's order.", "With a least direct gap of only 2.56 eV in r²SCAN, the Raman strengths are rough, and in our test a gap of 1.2 eV gave ZnO the wrong strongest line. They grow fast as a gap narrows, so any error in the gap shows in them, and a laser of 2.33 eV that is near the real gap, or above it, gives other strengths, by resonance.", "A separate calculation of its harmonic spectrum, by frozen waves, found no imaginary mode at its own wavevectors."]}, "run_times": {"this_property": ["r²SCAN DFPT Γ-point phonons, permittivity and Born charges with their ground state (18 atoms, 72 k-points, further k-points of its own for the field's response): 47 s on 16 vCPUs (AMD EPYC).", "r²SCAN DFPT Raman tensors and χ⁽²⁾ with their ground state (18 atoms, 4×4×4 k-mesh, 80-point k-mesh for the density and further k-points of its own for the field's response): 4.8 min on 16 vCPUs (AMD EPYC).", "Together these used 89 vCPU-minutes."]}}